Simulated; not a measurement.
{"formula": "RbCdAsO4", "space_group": "R-3", "property": "refractive index and optical absorption", "method": {"name": "r²SCAN by independent particles, moved to HSE06's gap, without excitons, local fields, phonons or spin–orbit coupling", "program": "dft", "known_error": "In our tests on 54 crystals with direct gaps over 1.2 eV, it missed the refractive index measured below the gap by 3% on average, while Abbe numbers were about a quarter too high, and absorption near the edge was often only half the measured."}, "notes": ["The remaining notes are on the crystal's structure and ground state.", "The gap in r²SCAN is typically 20 to 30% too narrow, by our tests."], "caution": "The crystal's structure or ground state is in some doubt; see the notes after the results.", "values": {"refractive_index_at_long_wavelengths": 1.68, "electronic_permittivity": 2.81, "refractive_index_at_589_nm": 1.7, "birefringence_at_long_wavelengths": 0.002, "birefringence_at_589_nm": 0.003, "abbe_number": 40, "onset_of_direct_absorption_at_1_per_μm_eV": 5.01, "onset_above_band_gap_eV": 0.9, "onset_of_direct_absorption_at_10_per_μm_eV": 5.29, "direct_absorption_at_589_nm_per_μm": 0, "efficiency_of_an_ideal_solar_cell_0.5_μm_thick_by_direct_absorption_percent": 0.0}, "structure": {"cell": {"a": 5.359, "c": 30.061}, "sites": [["Rb", "6c", 0, 0, 0.2111], ["Cd", "6c", 0, 0, 0.3385], ["As", "6c", 0, 0, 0.0625], ["O", "6c", 0, 0, 0.118], ["O", "18f", 0.018, 0.3103, 0.956]], "relaxed_in": "r²SCAN", "starting_structure": "a guess, made by putting other elements into another crystal's structure, and relaxing or resizing it with learned potentials"}, "ground_state": {"method": "r²SCAN", "program": "dft", "energy_above_hull_meV_per_atom": 0, "magnetic_order": "none"}, "notes_on_the_results": {"notes": ["Every transition is moved up by 1.13 eV, which makes the least direct gap 4.25 eV, as in HSE06. The band gap in HSE06 is 4.11 eV, and without phonons nothing is absorbed between the two.", "The transition across r²SCAN's least direct gap, at Γ, is weak: its Kane energy 2|p|²/m is 0.03 eV, as a mean over polarisations (0.04 across c and 0.00 along c). That is summed over the 2 transitions within about 0.03 eV of the lowest. The first transition at that point whose mean Kane energy is 1 eV or more lies 0.77 eV higher.", "Direct absorption that is under 1 per μm, but can still matter in a thick piece, begins at the least direct gap of 4.25 eV.", "Some polarisation reaches 1 per μm at 4.98 eV, and at 5.10 eV all of them do, a spread of 0.12 eV. By axis, it is first reached at 5.10 eV across c and 4.98 eV along c.", "Up to 11 eV, the mean ε₂, smoothed by 0.1 eV, has peaks of 2.0 at 7.6 eV and 2.4 at 9.7 eV.", "The onsets share the error of HSE06's gap. In our tests on crystals other than halides to which it gave 4 to 6 eV, HSE06 missed 14 measured band gaps by 0.4 eV on average, nearly always too narrow, and 28 edges of absorption by as much, either way.", "The remaining notes are on the crystal's structure and ground state.", "Learned potentials relaxed some other structures of this formula and put them higher, and DFT didn't calculate them, so one may still be lower."]}, "run_times": {"this_property": ["HSE06 single point with band energies (14 atoms, 25 k-points, bands at 4 k-points): 22 s on 16 vCPUs (Intel Xeon).", "r²SCAN single point with independent-particle optics (14 atoms, 81 k-points, 118 bands, k·p interpolation between the k-points): 52 s on 4 vCPUs (Intel Xeon).", "r²SCAN single point with independent-particle optics (14 atoms, 81 k-points, 1 k-point for the optics, 25 empty bands): 21 s on 4 vCPUs (Intel Xeon).", "Together these used 11 vCPU-minutes."]}}